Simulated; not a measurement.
{"formula": "BaLu2Si3O10", "space_group": "P2_1/m", "property": "spin–orbit splittings at the band edges", "method": {"name": "r²SCAN with spin–orbit coupling", "program": "dft", "known_error": "In our tests on 11 semiconductors with no atom heavier than tellurium, r²SCAN's split-off energies were typically 5% under the measured ones (in Carrier and Wei, arXiv:cond-mat/0403409), while its gaps are usually too narrow, and its spin splittings have had only one test against measurement (Sakano et al., arXiv:1205.3005)."}, "notes": ["The bands, and so the gap, were made self-consistent with spin–orbit coupling, with no atom moved.", "The crystal has an inversion, which with time reversal keeps every level twofold, so no band's spins are split.", "r²SCAN puts lutetium's filled 4f level too high, so it may form the valence top here or mix into it, where a real crystal's doesn't.", "The remaining notes are on the crystal's structure and ground state.", "The gap in r²SCAN is typically 20 to 30% too narrow, by our tests."], "structure": {"cell": {"a": 5.363, "b": 12.13, "c": 6.787, "beta": 106.75}, "sites": [["Ba", "2e", 0.2403, 0.25, 0.4811], ["Lu", "4f", 0.1541, 0.6004, 0.1812], ["Si", "2e", 0.421, 0.25, 0.0127], ["Si", "4f", 0.3043, 0.5588, 0.7122], ["O", "2e", 0.1242, 0.25, 0.8644], ["O", "2e", 0.6366, 0.25, 0.8889], ["O", "4f", 0.1035, 0.5474, 0.8535], ["O", "4f", 0.1579, 0.6192, 0.4984], ["O", "4f", 0.4415, 0.0566, 0.6929], ["O", "4f", 0.4538, 0.1427, 0.1637]], "relaxed_in": "r²SCAN", "starting_structure": "a calculated one from the Materials Project"}, "values": {"r²SCAN_gap_without_the_coupling_eV": 5.49, "r²SCAN_gap_with_the_coupling_eV": 5.45, "valence_top_at": "Γ", "conduction_bottom_at": "Γ", "valence_spin_splitting_meV": 0, "valence_spin_splitting_coefficient_α_eV_Å": 0, "conduction_spin_splitting_meV": 0, "conduction_spin_splitting_coefficient_α_eV_Å": 0}, "ground_state": {"method": "r²SCAN", "program": "dft", "energy_above_hull_meV_per_atom": 0, "magnetic_order": "none"}, "notes_on_the_results": {"notes": ["Without the coupling, neither edge is a threefold level that lies clear of the other bands, so no split-off energy is given."]}, "run_times": {"this_property": ["r²SCAN+SOC single point with band energies (32 atoms, 24 k-points, with a search for the band edges over many further k-points): 45 s on 16 vCPUs (AMD EPYC)."]}}